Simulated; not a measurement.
{"formula": "Sc2Ti4Ge3N3", "space_group": "C2/c", "property": "relaxed structure and formation energy", "method": {"name": "r²SCAN", "program": "dft", "known_error": "On compounds other than oxides and halides in our tests, it missed measured formation enthalpies by 0.06 eV per atom and volumes by 1.6% on average. Its competing phases and elements may have used any of our builds. Put on one zero, their energies agreed within 0.13 meV per atom in nine of ten, but about one magnetic run in fifty ended in another state."}, "notes": ["A learned potential took the relaxation's first steps, and DFT finished it. No distortion of lower symmetry was looked for, except any that an order of spins or orbitals brings, so the crystal may be unstable against one.", "The hull is built from a list of measured and predicted phases of these elements, in the same method. Most of those were relaxed by a learned potential and then loosely by DFT, which in a few left the potential's cell as it was.", "In our tests the cohesive energies of 22 transition metals missed by 0.4 eV per atom on average, and a compound carries its elements' errors in proportion.", "The states at the Fermi level are averaged over about 0.1 eV.", "A label such as Ti1 counts that element's sites, in the structure's order.", "Our list of phases has no other structure of this formula, so none was compared."], "values": {"formation_energy_eV_per_atom": -1.346, "energy_above_hull_meV_per_atom": 54, "cohesive_energy_eV_per_atom": 5.75, "band_gap_eV": 0.0, "states_at_fermi_level_per_eV_per_atom": 0.48, "unenhanced_sommerfeld_coefficient_mJ_per_K2_per_mol_of_atoms": 1.13, "density_g_per_cm3": 5.53, "volume_Å3_per_atom": 13.54, "magnetic_order": "none", "dimensions_of_bonding": 3, "is_polar": false, "nearest_neighbours_Å": {"Ti–N": 2.09, "Sc–N": 2.21, "Ti–Ge": 2.72}, "neighbours": {"Sc": "3 N (2 at 2.21 and 1 at 2.23 Å), 3 Ge (1 at 2.82, 1 at 2.84 and 1 at 2.85 Å), 8 Ti at 2.97 to 3.14 Å and 1 Sc at 3.11 Å", "Ti1 and Ti2": "3 N at 2.09 to 2.10 Å, 3 Ge at 2.72 to 2.74 Å, 5 Ti at 2.83 to 3.12 Å and 4 Sc at 2.97 to 3.14 Å", "Ge1 and Ge2": "4 Ti at 2.72 to 2.74 Å, 2 Sc at 2.82 to 2.85 Å and 4 Ge at 2.90 to 2.91 Å", "N1 and N2": "4 Ti at 2.09 to 2.10 Å and 2 Sc at 2.21 to 2.23 Å [NTi₄Sc₂ octahedron, angles 85 to 96°]"}, "lowest_mixture_of_other_formulas": [{"formula": "Ti5Ge3N", "space_group": "P6_3/mcm", "share_of_atoms": 0.562, "formation_energy_eV_per_atom": -1.053, "structure_is_by_analogy": true}, {"formula": "Sc5TiN6", "space_group": "C2/m", "share_of_atoms": 0.25, "formation_energy_eV_per_atom": -2.145, "structure_is_from": "Alexandria"}, {"formula": "ScN", "space_group": "Fm-3m", "share_of_atoms": 0.125, "formation_energy_eV_per_atom": -2.18, "structure_is_from": "the Materials Project"}, {"formula": "Ge", "share_of_atoms": 0.062}], "energy_above_that_mixture_meV_per_atom": 54}, "structure": {"cell": {"a": 9.32, "b": 5.384, "c": 13.328, "beta": 103.67}, "sites": [["Sc", "8f", 0.0474, 0.0808, 0.9006], ["Ti", "8f", 0.1119, 0.4135, 0.084], ["Ti", "8f", 0.2232, 0.4186, 0.416], ["Ge", "4e", 0, 0.5325, 0.25], ["Ge", "8f", 0.1917, 0.107, 0.2508], ["N", "4c", 0.25, 0.25, 0], ["N", "8f", 0.0845, 0.2531, 0.5]], "relaxed_in": "r²SCAN", "before_relaxation": {"source": "a calculated one from the Open Quantum Materials Database", "space_group": "C2/c", "cell": {"a": 9.317, "b": 5.383, "c": 13.418, "beta": 103.54}, "sites": [["Sc", "8f", 0.0479, 0.0811, 0.9011], ["Ti", "8f", 0.1118, 0.4141, 0.0842], ["Ti", "8f", 0.2229, 0.4185, 0.4158], ["Ge", "4e", 0, 0.5337, 0.25], ["Ge", "8f", 0.1916, 0.1083, 0.2508], ["N", "4c", 0.25, 0.25, 0], ["N", "8f", 0.0841, 0.2519, 0.5]]}}, "notes_on_the_results": {"notes": ["Through its 3 N, Sc shares edges with 1 Sc and 2 Ti, and corners with 1 Sc (Sc–N–Sc 180°) and 8 Ti. Through its 3 N, each Ti shares edges with 1 Sc and 2 Ti, and corners with 4 Sc and 5 Ti (Ti–N–Ti 95 to 180°). That count leaves out Ge.", "The formation energy is relative to hcp Sc (ferromagnetic in r²SCAN, unlike the real metal; the moments lower that metal by about 40 meV per Sc atom), ω-Ti (lower in r²SCAN than its usual form), diamond Ge and N₂ molecules.", "No lower state came from starting with parallel or opposed spins."]}, "run_times": {"relaxation_and_ground_state": ["The learned potential PET-MAD, first guess at the structure, which DFT may not use (24 atoms): 11 s on 4 vCPUs (Intel Xeon).", "r²SCAN single point, 12 runs: from 11 s (24 atoms, 120 k-points, light settings) to 39 s (48 atoms, 60 k-points, spin-polarised, light settings) on 16 vCPUs, summing to 4.7 min.", "r²SCAN relaxation (24 atoms, 144 k-points, 6 steps): 28 s on 16 vCPUs (AMD EPYC).", "r²SCAN single point with band energies (24 atoms, 144 k-points, bands at 219 k-points): 25 s on 16 vCPUs (AMD EPYC).", "Together these used 90 vCPU-minutes."]}}